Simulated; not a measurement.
{"material": "amorphous SiO₂/largely crystalline HfO₂ with an oxide layer of 50% Ge and 50% Tl", "family": "dipole layers between amorphous silica and largely crystalline hafnia", "design": {"dopant": "Tl", "codopant": "Ge", "share": 50}, "added_cations_1e14_per_cm2": {"Ge": 3.63, "Tl": 3.63}, "method": "Learned potentials made this structure. NEP89 quenched the two films, and PET-MAD relaxed them, and then, with every mass set to 25 u, melted the middle of the stack at 5000 K, held it at 3200 K for 4.5 ps, cooled it to 1400 K in 9 ps and then to 100 K, and relaxed it. r²SCAN at 500 eV (PAW, Γ point, dipole correction) then relaxed it for up to 12 steps, towards 0.12 eV/Å. Atoms tagged 0 stayed where the potentials put them, and those tagged 2 moved as one body. The undoped stacks' and crystalline oxides' values were calculated beforehand in the DFT code, with the same PAW files. A threshold shift is the vacuum step of a blank, which is the same stack with a layer of HfO₂, less this stack's.", "check_against_measurements": "This method missed its check: for six elements, differences between mean shifts were 0.32 V off, where 0.25 was allowed and predicting no change gives 0.44. That supports a large change's direction, and not its size. The other quantities are unchecked. No measured shift was compared for Ge. No measured shift was compared for Tl.", "limits": "There is no silicon channel, gate metal or fixed charge, and the layer was put at the interface by hand. The potentials have no explicit long-range electrostatics. PET-MAD's energies favour large dipoles more than r²SCAN's do, so it probably exaggerates differences between layers. The slab's free faces can set its gap. The melt's height is fixed by an assumed volume for each oxide, which the added thickness mostly repeats.", "note": "This is one small glass. Its step scatters from glass to glass by 0.6 to 1.2 V, depending on the layer, so only the mean of many is a prediction. A state's shares are as the DFT code divides it among the atoms, and another division would give other shares.", "zero_of_the_shifts": "The blank only adds HfO₂ to HfO₂, which should shift nothing, yet its vacuum step lies 0.26 ± 0.05 V from that of the stack with no layer, for an unknown cause. So the zero of these shifts is unsure by about that much, and those from the blank were mostly more negative than the measured ones.", "threshold_shift_of_all_cells_V": {"mean": -0.809, "standard_error": 0.084, "cells": 128, "mean_from_the_stack_with_no_layer": -0.544}, "r2SCAN": {"vacuum_step_hafnia_less_silica_eV": -0.015, "slab_gap_eV": 3.63, "highest_filled_state_shares": {"O": 0.83, "Si": 0.0, "Hf": 0.03, "Tl": 0.12, "Ge": 0.01}, "lowest_empty_state_shares": {"O": 0.42, "Si": 0.03, "Hf": 0.08, "Tl": 0.44, "Ge": 0.03}, "threshold_shift_V": -0.759, "largest_force_left_eV_per_angstrom": 0.081, "dopants": {"Ge": {"effective_coordination_number": 3.99, "oxygen_bond_angstrom": 1.776, "share_of_its_oxygens_on_Si": 0.06, "share_of_its_oxygens_on_Hf": 0.88}, "Tl": {"effective_coordination_number": 3.08, "oxygen_bond_angstrom": 2.613, "share_of_its_oxygens_on_Si": 0.3, "share_of_its_oxygens_on_Hf": 0.7}}, "Si_O_Si_bridges": 46, "oxygens_on_one_Si": 4, "O_O_bonds": 0}, "structure_from_the_learned_potentials": {"cell_angstrom": [10.5, 10.5, 29.0], "elements": "O O O O O O Si O O O O Si O Si O O O O O O Si Si O O O Si O O Si Si O O Si O O O Si Si O O O Si O Si O Si O O O O O Si Si Si O O Si Si O Si O Si O Si O O O Si O O O Si O O O Hf O O O Hf Hf Hf O O O Hf Hf O O O O O O O O O O O Hf O O Hf O Hf O Hf O O Hf Hf O O Hf O O Hf Hf Hf O O O O O Hf Hf Hf O O O O O O Hf O O O Hf Hf O O Hf Hf O O O O O O Tl O Tl O O Ge Ge Tl Tl Ge O O O Ge", "tags": "100011010110110101000100011010111101001101001011100110001101101100100010121122221211212212122221111112212112212121122112222121111212211211122212111111111111111111", "positions_angstrom": [[10.082, 4.225, 12.411], [0.661, 9.747, 8.17], [6.392, 0.08, 5.905], [7.056, 6.276, 7.794], [9.129, 1.573, 11.894], [6.548, 4.474, 9.65], [3.548, 4.322, 8.416], [4.537, 5.504, 16.293], [1.014, 5.761, 5.547], [2.74, 8.257, 9.394], [4.842, 9.357, 10.451], [2.032, 4.522, 5.846], [4.369, 6.832, 11.29], [6.428, 9.326, 10.001], [0.21, 8.219, 6.052], [8.555, 2.083, 9.443], [8.786, 9.761, 6.894], [3.476, 5.371, 9.584], [6.623, 9.384, 8.319], [3.448, 2.837, 9.064], [7.683, 5.137, 8.725], [3.718, 8.226, 10.73], [4.848, 4.446, 7.447], [6.923, 8.059, 5.969], [3.56, 4.6, 5.194], [10.359, 6.111, 9.541], [4.817, 4.263, 11.651], [0.083, 6.417, 7.958], [1.852, 9.647, 9.238], [8.781, 2.547, 7.919], [6.823, 7.98, 10.85], [2.322, 4.974, 11.911], [1.044, 8.436, 11.546], [0.42, 7.229, 10.602], [0.452, 0.403, 5.791], [1.107, 2.567, 11.8], [10.4, 6.648, 6.348], [6.131, 1.59, 6.472], [0.604, 4.707, 9.974], [9.372, 7.324, 18.116], [1.228, 3.154, 5.397], [0.943, 4.197, 11.47], [7.602, 1.926, 7.031], [0.953, 1.858, 6.358], [8.491, 7.804, 12.588], [5.069, 4.354, 5.84], [8.768, 5.862, 9.72], [6.19, 7.356, 13.739], [6.929, 2.763, 11.507], [2.431, 1.623, 6.967], [10.278, 2.245, 7.412], [10.14, 2.565, 12.682], [7.907, 1.612, 10.846], [3.51, 1.493, 8.159], [5.62, 2.829, 5.52], [5.017, 1.381, 7.625], [7.029, 7.174, 12.33], [6.41, 4.284, 11.256], [8.871, 6.285, 5.862], [3.725, 5.354, 11.167], [1.001, 9.798, 10.632], [7.275, 6.494, 6.203], [7.053, 5.55, 12.018], [9.416, 8.511, 13.684], [2.263, 4.556, 7.458], [8.531, 4.134, 7.787], [7.143, 0.184, 10.624], [10.399, 9.663, 6.724], [6.222, 5.468, 5.448], [3.064, 0.186, 8.969], [0.39, 8.437, 12.996], [7.186, 9.444, 6.784], [10.391, 9.429, 16.547], [4.126, 10.283, 23.794], [4.181, 6.724, 20.157], [5.808, 8.257, 19.707], [9.362, 2.637, 21.792], [7.622, 7.843, 23.748], [7.628, 10.286, 23.797], [5.873, 3.884, 23.376], [5.799, 2.72, 19.711], [7.625, 1.226, 22.271], [8.899, 10.176, 18.594], [7.716, 1.958, 20.108], [4.123, 2.59, 23.744], [9.755, 0.768, 15.572], [4.128, 6.471, 22.271], [9.375, 0.107, 21.983], [4.027, 9.216, 19.536], [4.122, 5.034, 23.802], [0.613, 9.208, 19.725], [2.368, 2.63, 21.791], [0.628, 5.03, 23.806], [9.37, 7.884, 21.791], [5.877, 0.108, 21.979], [2.791, 3.051, 14.717], [9.18, 10.043, 14.074], [2.638, 8.418, 11.93], [0.727, 0.062, 18.209], [7.577, 6.711, 19.876], [0.826, 3.852, 19.422], [5.878, 9.136, 23.369], [5.871, 2.634, 21.788], [4.232, 5.464, 18.397], [7.623, 5.035, 23.806], [9.568, 2.64, 19.47], [9.003, 4.584, 18.674], [0.618, 2.588, 23.747], [9.372, 3.885, 23.381], [5.763, 6.964, 15.921], [5.877, 5.355, 21.986], [2.377, 6.252, 18.418], [7.625, 6.474, 22.276], [6.222, 4.523, 18.703], [9.877, 1.766, 17.691], [2.379, 9.132, 23.369], [0.629, 6.468, 22.274], [3.999, 9.925, 17.511], [4.724, 8.68, 16.001], [2.384, 7.88, 21.784], [7.618, 2.592, 23.749], [4.132, 7.841, 23.742], [9.376, 5.358, 21.994], [0.405, 5.6, 18.537], [4.125, 1.222, 22.269], [2.518, 2.545, 19.537], [0.533, 6.719, 20.156], [7.426, 9.236, 20.334], [0.601, 1.391, 20.058], [0.633, 7.839, 23.741], [6.307, 1.765, 18.007], [2.376, 5.352, 21.984], [9.376, 9.137, 23.374], [4.03, 3.942, 19.716], [7.446, 6.083, 16.708], [0.626, 10.279, 23.8], [9.145, 8.489, 19.81], [2.364, 7.977, 19.599], [2.552, 0.867, 18.402], [2.373, 0.104, 21.98], [0.624, 1.22, 22.274], [2.374, 3.884, 23.376], [2.238, 8.945, 17.75], [5.878, 7.883, 21.784], [9.222, 7.553, 14.982], [1.259, 1.015, 16.127], [6.093, 9.664, 18.072], [5.514, 7.076, 18.045], [5.907, 10.082, 14.287], [4.048, 1.005, 16.201], [5.968, 2.896, 15.798], [2.804, 3.307, 17.539], [0.513, 6.241, 16.575], [10.046, 7.694, 16.499], [7.394, 0.346, 17.888], [2.347, 5.572, 14.839], [3.42, 1.769, 12.844], [7.574, 5.642, 18.405], [4.25, 1.5, 20.183], [7.823, 0.589, 16.189], [10.054, 2.228, 14.227], [2.65, 2.144, 16.193]]}, "structure_after_r2SCAN": {"cell_angstrom": [10.5, 10.5, 29.0], "elements": "O O O O O O Si O O O O Si O Si O O O O O O Si Si O O O Si O O Si Si O O Si O O O Si Si O O O Si O Si O Si O O O O O Si Si Si O O Si Si O Si O Si O Si O O O Si O O O Si O O O Hf O O O Hf Hf Hf O O O Hf Hf O O O O O O O O O O O Hf O O Hf O Hf O Hf O O Hf Hf O O Hf O O Hf Hf Hf O O O O O Hf Hf Hf O O O O O O Hf O O O Hf Hf O O Hf Hf O O O O O O Tl O Tl O O Ge Ge Tl Tl Ge O O O Ge", "tags": "100011010110110101000100011010111101001101001011100110001101101100100010121122221211212212122221111112212112212121122112222121111212211211122212111111111111111111", "positions_angstrom": [[10.181, 4.206, 12.345], [0.661, 9.747, 8.17], [6.392, 0.08, 5.905], [7.056, 6.276, 7.794], [9.203, 1.589, 11.859], [6.552, 4.441, 9.621], [3.548, 4.322, 8.416], [5.04, 5.478, 16.087], [1.014, 5.761, 5.547], [2.8, 8.258, 9.35], [4.921, 9.361, 10.431], [2.032, 4.522, 5.846], [4.474, 6.833, 11.218], [6.498, 9.32, 9.988], [0.21, 8.219, 6.052], [8.576, 2.078, 9.434], [8.786, 9.761, 6.894], [3.518, 5.385, 9.562], [6.623, 9.384, 8.319], [3.448, 2.837, 9.064], [7.683, 5.137, 8.725], [3.804, 8.222, 10.675], [4.848, 4.446, 7.447], [6.923, 8.059, 5.969], [3.56, 4.6, 5.194], [10.382, 6.084, 9.529], [4.867, 4.27, 11.635], [0.083, 6.417, 7.958], [1.868, 9.626, 9.231], [8.781, 2.547, 7.919], [6.926, 7.948, 10.754], [2.365, 5.024, 11.848], [1.147, 8.358, 11.526], [0.501, 7.183, 10.562], [0.452, 0.403, 5.791], [1.205, 2.567, 11.643], [10.4, 6.648, 6.348], [6.131, 1.59, 6.472], [0.646, 4.683, 9.9], [9.838, 7.226, 17.897], [1.228, 3.154, 5.397], [1.024, 4.199, 11.393], [7.602, 1.926, 7.031], [0.953, 1.858, 6.358], [8.695, 7.752, 12.411], [5.069, 4.354, 5.84], [8.788, 5.847, 9.712], [6.432, 7.344, 13.606], [6.955, 2.727, 11.488], [2.431, 1.623, 6.967], [10.278, 2.245, 7.412], [10.285, 2.548, 12.584], [7.961, 1.596, 10.844], [3.51, 1.493, 8.159], [5.62, 2.829, 5.52], [5.017, 1.381, 7.625], [7.218, 7.136, 12.201], [6.456, 4.251, 11.232], [8.871, 6.285, 5.862], [3.791, 5.371, 11.143], [1.038, 9.737, 10.638], [7.275, 6.494, 6.203], [7.174, 5.502, 11.939], [9.559, 8.462, 13.565], [2.263, 4.556, 7.458], [8.531, 4.134, 7.787], [7.227, 0.158, 10.614], [10.399, 9.663, 6.724], [6.222, 5.468, 5.448], [3.064, 0.186, 8.969], [0.571, 8.256, 13.002], [7.186, 9.444, 6.784], [10.833, 9.304, 16.252], [4.609, 10.206, 23.523], [4.644, 6.668, 19.893], [6.287, 8.255, 19.484], [9.846, 2.56, 21.522], [8.106, 7.766, 23.478], [8.111, 10.209, 23.526], [6.357, 3.807, 23.106], [6.245, 2.683, 19.458], [8.108, 1.149, 22.001], [9.387, 10.082, 18.316], [8.188, 1.806, 19.799], [4.607, 2.513, 23.473], [10.134, 0.668, 15.386], [4.612, 6.394, 22.0], [9.859, 0.03, 21.712], [4.47, 9.163, 19.322], [4.606, 4.957, 23.531], [1.093, 9.132, 19.472], [2.852, 2.553, 21.52], [1.112, 4.953, 23.536], [9.854, 7.807, 21.52], [6.361, 0.03, 21.708], [3.134, 2.955, 14.426], [9.418, 10.022, 13.85], [2.744, 8.4, 11.881], [1.19, -0.034, 17.941], [8.074, 6.672, 19.653], [1.289, 3.799, 19.195], [6.361, 9.059, 23.098], [6.354, 2.557, 21.518], [4.736, 5.46, 18.172], [8.107, 4.958, 23.535], [10.044, 2.576, 19.219], [9.488, 4.507, 18.44], [1.102, 2.511, 23.476], [9.856, 3.808, 23.11], [6.255, 6.953, 15.739], [6.36, 5.278, 21.716], [2.853, 6.208, 18.098], [8.108, 6.397, 22.006], [6.702, 4.522, 18.563], [10.318, 1.697, 17.436], [2.862, 9.056, 23.098], [1.112, 6.391, 22.003], [4.467, 9.925, 17.319], [5.222, 8.689, 15.838], [2.868, 7.802, 21.514], [8.101, 2.515, 23.478], [4.616, 7.764, 23.471], [9.86, 5.281, 21.723], [0.908, 5.52, 18.251], [4.608, 1.144, 21.998], [2.959, 2.487, 19.256], [1.035, 6.624, 19.876], [7.926, 9.198, 20.115], [1.068, 1.322, 19.784], [1.117, 7.762, 23.47], [6.753, 1.804, 17.734], [2.86, 5.275, 21.713], [9.859, 9.06, 23.103], [4.473, 3.87, 19.378], [7.899, 5.974, 16.506], [1.11, 10.202, 23.529], [9.618, 8.431, 19.57], [2.828, 7.911, 19.333], [2.993, 0.818, 18.131], [2.857, 0.027, 21.71], [1.108, 1.143, 22.003], [2.858, 3.807, 23.106], [2.717, 8.904, 17.498], [6.361, 7.806, 21.514], [9.274, 7.577, 14.899], [1.68, 0.892, 15.861], [6.546, 9.713, 17.932], [6.024, 7.082, 17.83], [6.182, 10.148, 14.133], [4.483, 0.983, 15.953], [6.466, 2.886, 15.535], [3.088, 3.246, 17.237], [0.875, 6.159, 16.241], [10.384, 7.595, 16.247], [7.866, 0.374, 17.745], [2.844, 5.507, 14.717], [3.558, 1.598, 12.597], [8.079, 5.585, 18.201], [4.716, 1.445, 19.898], [8.226, 0.53, 16.016], [10.354, 2.185, 14.111], [3.036, 2.062, 15.919]]}, "run_times": ["melt and quench of 2 cells with the learned potential PET-MAD, 64 runs (162 atoms): 2,270 to 5,699 s each on 4 vCPUs (AMD EPYC, Intel Xeon).", "r²SCAN relaxation, 128 runs (162 atoms): 89 to 699 s each on 16 vCPUs (AMD EPYC, Intel Xeon).", "HSE06 single point, 4 runs (162 atoms): 408 to 1,136 s each on 16 vCPUs (AMD EPYC, Intel Xeon)."]}